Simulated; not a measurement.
{"material": "amorphous Mg₀.₈Ba₀.₂O₁ on Ge", "family": "amorphous insulators on silicon, germanium and other cubic channels", "design": {"channel": "Ge", "host": "Mg", "guest": "Ba", "share": 0.2, "nitrogen": 0}, "what": "one periodic stack of amorphous Mg₀.₈Ba₀.₂O₁ and Ge(001), with two interfaces", "formula": "Ba15Mg60Ge88O91", "method": "A stack is periodic, with two abrupt interfaces on Ge(001), and has no native oxide, interlayer, hydrogen or fixed charge. The insulator has just enough extra anions to take the electrons of the faces' cut bonds. The insulator was melted and quenched between the faces by the learned potential PET-MAD, with every mass set to 25 u, under restraints that keep the channel whole, its back bonds free of anions, the anions apart and the film unpolarised. Then r²SCAN relaxed it for up to about eight steps at one k-point, with the channel's inner planes held, and lined up the two sides by the potentials at their atoms. The insulator's edges are medians over 6 cells of the glass alone, which PET-MAD quenched and r²SCAN relaxed. They are from PBE0 with 1/ε∞ of exact exchange, in one snapshot of PET-MAD's zero-point and 300 K vibrations. The channel's edges are HSE06's at r²SCAN's lattice, with the valence edge raised as spin–orbit coupling raises r²SCAN's. The code is our DFT code, but for the channel's lattice and spin–orbit shift and the glass's ε∞, which are VASP's.", "check_against_measurements": {"summary": "This method failed its check, against internal photoemission from one group on 12 channels and photoemission from seven groups on silicon. Between channels, a change in the insulator's conduction edge over the channel's valence edge was 0.68 eV off (root mean square), where 0.5 was allowed and predicting no change gives 0.70. A change of insulator was 0.69 eV off for electrons, against 0.64, and 0.87 for holes, against 0.92. Without silica, both were about twice as far off as predicting no change. Against internal photoemission, the conduction edges of insulators other than silica lay 0.5 eV too low on silicon, on average, and 0.5 eV too high on germanium. Barriers for holes were 0.7 eV too high on average, and Al₂O₃'s and HfO₂'s on silicon 0.9 to 2.3 eV too high. Nine of the alloy channels weren't compared, SiGe among them. The channel's gap, which the barrier for electrons subtracts, is unchecked, as are the density, the permittivity and the bonds.", "properties": {}}, "caveats": ["The potential feels no long-range field, and it sets where the ions near the interface end up, and so the interface's dipole. Melting eight pairs again in r²SCAN moved their mean barriers by up to 0.7 eV, and the standard errors leave that out.", "A stack has a gap if r²SCAN gives it over 0.3 eV at its one k-point. The others are averaged in, and the mean is unsound if they are the majority.", "By our own rule, a cell is partly crystallised if its cations' strongest Bragg peak is over half a perfect crystal's. Glassy ones have 0.15 to 0.4 of it, and some lie between.", "The hybrid's gaps of these glasses can miss those of real films by about 2 eV either way. Silica's is 9.9 eV against a measured 8.9 (Afanas'ev and Stesmans, 2000)."], "this_stack": {"electron_barrier_ev": 2.892, "hole_barrier_ev": 1.882, "r2scan_gap_at_one_k_point_ev": 0.739}, "mean_of_all_stacks": {"electron_barrier_ev": 2.576, "hole_barrier_ev": 2.198, "percent_with_a_gap": 90.0}, "partly_crystallised": false, "strongest_bragg_peak_of_the_cations": 0.147, "mean_atom_of_the_channel_faces": {"bonds_to_insulator_anions": 2.0, "bonds_to_insulator_cations": 0.0, "bonds_along_the_face": 0.0, "share_with_under_four_bonds": 0.0}, "largest_force_left_ev_angstrom": 0.226, "quench_ps": 14.1, "structure_from_learned_potential": {"lattice_angstrom": [[11.361, 0.0, 0.0], [0.0, 11.361, 0.0], [0.0, 0.0, 35.454]], "sites_fractional": [["Ge", 0.027, 0.0317, 0.4037], ["Ge", 0.235, 0.2414, 0.3991], ["Ge", 0.9856, 0.4819, 0.3942], ["Ge", 0.253, 0.7778, 0.4032], ["Ge", 0.4676, 0.9898, 0.4055], ["Ge", 0.7798, 0.2681, 0.402], ["Ge", 0.5409, 0.5314, 0.4042], ["Ge", 0.7517, 0.7387, 0.4023], ["Ge", 0.128, 0.3736, 0.3573], ["Ge", 0.3726, 0.1245, 0.3608], ["Ge", 0.1258, 0.8864, 0.3605], ["Ge", 0.3765, 0.6296, 0.3668], ["Ge", 0.6308, 0.3767, 0.3636], ["Ge", 0.8831, 0.1286, 0.3613], ["Ge", 0.6262, 0.8845, 0.3673], ["Ge", 0.872, 0.6252, 0.3573], ["Ge", 0.0015, 0.25, 0.3191], ["Ge", 0.2511, 0.0031, 0.3195], ["Ge", 0.0016, 0.7544, 0.3212], ["Ge", 0.2566, 0.5063, 0.3222], ["Ge", 0.5015, 0.2527, 0.3228], ["Ge", 0.7506, 0.0019, 0.3233], ["Ge", 0.5025, 0.754, 0.3242], ["Ge", 0.7478, 0.4978, 0.3196], ["Ge", 0.125, 0.125, 0.2804], ["Ge", 0.375, 0.375, 0.2804], ["Ge", 0.125, 0.625, 0.2804], ["Ge", 0.375, 0.875, 0.2804], ["Ge", 0.625, 0.125, 0.2804], ["Ge", 0.875, 0.375, 0.2804], ["Ge", 0.625, 0.625, 0.2804], ["Ge", 0.875, 0.875, 0.2804], ["Ge", 0.0, 0.0, 0.2403], ["Ge", 0.25, 0.25, 0.2403], ["Ge", 0.0, 0.5, 0.2403], ["Ge", 0.25, 0.75, 0.2403], ["Ge", 0.5, 0.0, 0.2403], ["Ge", 0.75, 0.25, 0.2403], ["Ge", 0.5, 0.5, 0.2403], ["Ge", 0.75, 0.75, 0.2403], ["Ge", 0.125, 0.375, 0.2003], ["Ge", 0.375, 0.125, 0.2003], ["Ge", 0.125, 0.875, 0.2003], ["Ge", 0.375, 0.625, 0.2003], ["Ge", 0.625, 0.375, 0.2003], ["Ge", 0.875, 0.125, 0.2003], ["Ge", 0.625, 0.875, 0.2003], ["Ge", 0.875, 0.625, 0.2003], ["Ge", 0.0, 0.25, 0.1602], ["Ge", 0.25, 0.0, 0.1602], ["Ge", 0.0, 0.75, 0.1602], ["Ge", 0.25, 0.5, 0.1602], ["Ge", 0.5, 0.25, 0.1602], ["Ge", 0.75, 0.0, 0.1602], ["Ge", 0.5, 0.75, 0.1602], ["Ge", 0.75, 0.5, 0.1602], ["Ge", 0.125, 0.125, 0.1202], ["Ge", 0.375, 0.375, 0.1202], ["Ge", 0.125, 0.625, 0.1202], ["Ge", 0.375, 0.875, 0.1202], ["Ge", 0.625, 0.125, 0.1202], ["Ge", 0.875, 0.375, 0.1202], ["Ge", 0.625, 0.625, 0.1202], ["Ge", 0.875, 0.875, 0.1202], ["Ge", 0.0064, 0.9988, 0.0786], ["Ge", 0.248, 0.2478, 0.0794], ["Ge", 0.9956, 0.5058, 0.0795], ["Ge", 0.2543, 0.7471, 0.0777], ["Ge", 0.5008, 0.0008, 0.0816], ["Ge", 0.7534, 0.2442, 0.0803], ["Ge", 0.5065, 0.497, 0.08], ["Ge", 0.747, 0.7476, 0.0794], ["Ge", 0.1347, 0.3927, 0.0417], ["Ge", 0.3714, 0.1109, 0.0409], ["Ge", 0.1297, 0.8727, 0.0366], ["Ge", 0.3951, 0.6274, 0.0388], ["Ge", 0.6261, 0.3638, 0.0412], ["Ge", 0.8827, 0.1283, 0.039], ["Ge", 0.623, 0.8791, 0.0417], ["Ge", 0.8601, 0.6169, 0.0372], ["Ge", 0.9956, 0.283, 0.0043], ["Ge", 0.2942, 0.9593, 0.9961], ["Ge", 0.974, 0.7632, 0.0024], ["Ge", 0.2799, 0.4948, 0.0], ["Ge", 0.4759, 0.2572, 0.0048], ["Ge", 0.7654, 0.9817, 0.0026], ["Ge", 0.509, 0.7624, 0.9964], ["Ge", 0.7541, 0.4641, 0.9958], ["O", 0.4084, 0.0486, 0.6287], ["Mg", 0.9997, 0.5337, 0.6094], ["O", 0.9583, 0.2194, 0.495], ["O", 0.8725, 0.3913, 0.4173], ["Ba", 0.9348, 0.1465, 0.6942], ["Mg", 0.0223, 0.831, 0.9183], ["Mg", 0.2795, 0.7075, 0.9298], ["O", 0.0392, 0.9193, 0.8253], ["Ba", 0.0209, 0.5245, 0.9142], ["O", 0.3741, 0.3088, 0.5789], ["O", 0.1567, 0.4521, 0.6176], ["O", 0.6887, 0.3796, 0.8295], ["O", 0.2459, 0.2223, 0.8554], ["O", 0.7074, 0.0097, 0.9573], ["Mg", 0.7249, 0.14, 0.5477], ["O", 0.2871, 0.3043, 0.4413], ["O", 0.212, 0.4805, 0.7863], ["Mg", 0.2879, 0.5946, 0.7475], ["O", 0.2723, 0.0375, 0.954], ["O", 0.3359, 0.6167, 0.4798], ["O", 0.6241, 0.2085, 0.8941], ["O", 0.1219, 0.1496, 0.4221], ["Mg", 0.4526, 0.0306, 0.5718], ["Mg", 0.6529, 0.8341, 0.7884], ["Mg", 0.7188, 0.2458, 0.6156], ["Mg", 0.1575, 0.3611, 0.7488], ["Mg", 0.6004, 0.7336, 0.7146], ["Mg", 0.865, 0.0845, 0.4756], ["Mg", 0.1149, 0.0769, 0.9472], ["O", 0.8784, 0.8458, 0.663], ["O", 0.2354, 0.7885, 0.6468], ["Mg", 0.5332, 0.7714, 0.8699], ["O", 0.5077, 0.7823, 0.8158], ["Mg", 0.9189, 0.8911, 0.7877], ["Mg", 0.9165, 0.5025, 0.7044], ["O", 0.7847, 0.8655, 0.823], ["Mg", 0.586, 0.991, 0.4907], ["Mg", 0.5153, 0.2575, 0.5462], ["O", 0.8629, 0.8312, 0.8986], ["O", 0.5991, 0.9257, 0.8914], ["O", 0.4141, 0.3318, 0.6557], ["Mg", 0.682, 0.9987, 0.8461], ["O", 0.8427, 0.175, 0.5854], ["Mg", 0.8266, 0.785, 0.7119], ["Mg", 0.8945, 0.5892, 0.4635], ["Mg", 0.3269, 0.4312, 0.6169], ["O", 0.0412, 0.544, 0.4352], ["O", 0.519, 0.4839, 0.4509], ["O", 0.7325, 0.6466, 0.6912], ["O", 0.7478, 0.017, 0.5095], ["O", 0.5219, 0.2059, 0.9605], ["O", 0.8182, 0.1017, 0.8588], ["O", 0.8821, 0.3739, 0.9815], ["Mg", 0.5687, 0.5966, 0.5874], ["O", 0.1196, 0.0412, 0.7147], ["Mg", 0.5551, 0.1667, 0.775], ["Ba", 0.874, 0.3038, 0.7863], ["O", 0.4661, 0.7914, 0.6879], ["O", 0.3213, 0.3199, 0.7388], ["O", 0.8703, 0.874, 0.986], ["Mg", 0.39, 0.4131, 0.7822], ["Ba", 0.7492, 0.7643, 0.539], ["O", 0.4466, 0.5608, 0.6258], ["Mg", 0.3405, 0.8926, 0.6227], ["O", 0.2767, 0.5492, 0.6938], ["O", 0.1545, 0.4341, 0.5052], ["O", 0.5949, 0.5714, 0.531], ["O", 0.4813, 0.4294, 0.8998], ["Mg", 0.767, 0.4357, 0.5565], ["Mg", 0.9992, 0.5128, 0.5254], ["O", 0.1981, 0.4764, 0.8737], ["O", 0.6683, 0.7286, 0.6025], ["Ba", 0.0345, 0.2417, 0.5675], ["O", 0.6042, 0.731, 0.9588], ["O", 0.692, 0.8806, 0.7324], ["O", 0.0121, 0.6726, 0.498], ["O", 0.0667, 0.2287, 0.9631], ["Mg", 0.3615, 0.6729, 0.6627], ["Mg", 0.366, 0.5374, 0.8732], ["O", 0.164, 0.7655, 0.4439], ["O", 0.9702, 0.973, 0.4464], ["O", 0.4557, 0.5432, 0.7493], ["Mg", 0.5879, 0.3349, 0.9284], ["O", 0.422, 0.6767, 0.901], ["Mg", 0.7476, 0.2573, 0.8607], ["Ba", 0.3135, 0.142, 0.6956], ["Mg", 0.0003, 0.8033, 0.4588], ["Mg", 0.9223, 0.9662, 0.8634], ["Mg", 0.6262, 0.2373, 0.7052], ["O", 0.8358, 0.4845, 0.5007], ["O", 0.9861, 0.5822, 0.663], ["Mg", 0.8337, 0.6259, 0.7802], ["O", 0.5913, 0.4065, 0.6992], ["O", 0.4843, 0.0952, 0.5222], ["O", 0.3531, 0.8938, 0.5693], ["Ba", 0.4034, 0.9028, 0.7599], ["O", 0.1134, 0.2483, 0.7884], ["O", 0.636, 0.6474, 0.4209], ["O", 0.3615, 0.8805, 0.4204], ["Mg", 0.1743, 0.367, 0.831], ["Ba", 0.6251, 0.9626, 0.6594], ["Mg", 0.735, 0.0376, 0.7558], ["O", 0.8438, 0.7421, 0.4426], ["O", 0.2319, 0.188, 0.511], ["Mg", 0.4109, 0.4256, 0.7049], ["Mg", 0.2824, 0.3376, 0.5338], ["O", 0.9187, 0.6797, 0.592], ["Mg", 0.5077, 0.6575, 0.487], ["O", 0.4516, 0.2644, 0.8052], ["Mg", 0.5186, 0.6212, 0.7958], ["O", 0.8554, 0.3718, 0.8876], ["O", 0.3711, 0.3673, 0.9891], ["Mg", 0.447, 0.2132, 0.6189], ["O", 0.4426, 0.5051, 0.8266], ["Ba", 0.3231, 0.8661, 0.5023], ["Mg", 0.5877, 0.4283, 0.4997], ["Ba", 0.223, 0.9805, 0.8587], ["Mg", 0.525, 0.3638, 0.845], ["Mg", 0.1615, 0.6053, 0.4739], ["Mg", 0.5694, 0.5897, 0.9213], ["O", 0.3735, 0.8312, 0.9767], ["O", 0.24, 0.5482, 0.9558], ["O", 0.6717, 0.6477, 0.8798], ["O", 0.8841, 0.6034, 0.8338], ["Mg", 0.3852, 0.1787, 0.4833], ["O", 0.929, 0.7502, 0.7556], ["Mg", 0.2934, 0.1926, 0.802], ["Ba", 0.1215, 0.6827, 0.8209], ["O", 0.6129, 0.0161, 0.7963], ["Ba", 0.1132, 0.8148, 0.7096], ["O", 0.8284, 0.4842, 0.7494], ["O", 0.911, 0.0416, 0.7605], ["O", 0.9364, 0.4353, 0.5695], ["Ba", 0.041, 0.8315, 0.6128], ["O", 0.7142, 0.2078, 0.7517], ["Mg", 0.8236, 0.3206, 0.4854], ["O", 0.5437, 0.8229, 0.4955], ["Mg", 0.7154, 0.8485, 0.9281], ["O", 0.043, 0.38, 0.7081], ["O", 0.1618, 0.7646, 0.8945], ["O", 0.7199, 0.1752, 0.6647], ["O", 0.6631, 0.6638, 0.7677], ["O", 0.5128, 0.1109, 0.7226], ["Ba", 0.292, 0.3021, 0.9176], ["O", 0.0291, 0.0065, 0.9092], ["O", 0.7595, 0.2051, 0.4464], ["Mg", 0.0941, 0.0721, 0.7704], ["Mg", 0.5618, 0.4422, 0.6466], ["Mg", 0.669, 0.5193, 0.7312], ["O", 0.6675, 0.4203, 0.6038], ["O", 0.486, 0.0627, 0.4484], ["Mg", 0.5805, 0.0723, 0.9238], ["Mg", 0.355, 0.4468, 0.4679], ["O", 0.6697, 0.47, 0.9541], ["O", 0.5863, 0.159, 0.5876], ["O", 0.2582, 0.0353, 0.7887], ["Mg", 0.7662, 0.4998, 0.8595], ["O", 0.685, 0.3053, 0.5247], ["Mg", 0.1318, 0.4848, 0.6711], ["Mg", 0.8031, 0.6965, 0.6377], ["O", 0.2373, 0.7456, 0.7631], ["Mg", 0.1194, 0.2617, 0.4778], ["Ba", 0.863, 0.1784, 0.9267], ["O", 0.0291, 0.7147, 0.9598], ["Mg", 0.804, 0.7359, 0.8581], ["O", 0.4339, 0.3427, 0.5043]]}, "structure_after_r2scan": {"lattice_angstrom": [[11.361, 0.0, 0.0], [0.0, 11.361, 0.0], [0.0, 0.0, 35.454]], "sites_fractional": [["Ge", 0.0251, 0.0256, 0.4024], ["Ge", 0.234, 0.2333, 0.3978], ["Ge", 0.9872, 0.4778, 0.3925], ["Ge", 0.2545, 0.7741, 0.4033], ["Ge", 0.4696, 0.9837, 0.4043], ["Ge", 0.7801, 0.266, 0.4008], ["Ge", 0.5401, 0.5241, 0.4032], ["Ge", 0.754, 0.7309, 0.3996], ["Ge", 0.1297, 0.369, 0.3569], ["Ge", 0.3736, 0.1187, 0.3602], ["Ge", 0.1273, 0.8813, 0.3604], ["Ge", 0.376, 0.6256, 0.3675], ["Ge", 0.6299, 0.372, 0.3629], ["Ge", 0.8823, 0.1261, 0.3608], ["Ge", 0.6285, 0.8804, 0.367], ["Ge", 0.8765, 0.6214, 0.3556], ["Ge", 0.0007, 0.2482, 0.3186], ["Ge", 0.2496, 0.0008, 0.3189], ["Ge", 0.0022, 0.7539, 0.32], ["Ge", 0.2559, 0.5049, 0.3217], ["Ge", 0.4999, 0.2504, 0.3219], ["Ge", 0.7496, 0.0004, 0.3224], ["Ge", 0.5016, 0.7518, 0.3241], ["Ge", 0.747, 0.4956, 0.3191], ["Ge", 0.125, 0.125, 0.2804], ["Ge", 0.375, 0.375, 0.2804], ["Ge", 0.125, 0.625, 0.2804], ["Ge", 0.375, 0.875, 0.2804], ["Ge", 0.625, 0.125, 0.2804], ["Ge", 0.875, 0.375, 0.2804], ["Ge", 0.625, 0.625, 0.2804], ["Ge", 0.875, 0.875, 0.2804], ["Ge", 0.0, 0.0, 0.2403], ["Ge", 0.25, 0.25, 0.2403], ["Ge", 0.0, 0.5, 0.2403], ["Ge", 0.25, 0.75, 0.2403], ["Ge", 0.5, 0.0, 0.2403], ["Ge", 0.75, 0.25, 0.2403], ["Ge", 0.5, 0.5, 0.2403], ["Ge", 0.75, 0.75, 0.2403], ["Ge", 0.125, 0.375, 0.2003], ["Ge", 0.375, 0.125, 0.2003], ["Ge", 0.125, 0.875, 0.2003], ["Ge", 0.375, 0.625, 0.2003], ["Ge", 0.625, 0.375, 0.2003], ["Ge", 0.875, 0.125, 0.2003], ["Ge", 0.625, 0.875, 0.2003], ["Ge", 0.875, 0.625, 0.2003], ["Ge", 0.0, 0.25, 0.1602], ["Ge", 0.25, 0.0, 0.1602], ["Ge", 0.0, 0.75, 0.1602], ["Ge", 0.25, 0.5, 0.1602], ["Ge", 0.5, 0.25, 0.1602], ["Ge", 0.75, 0.0, 0.1602], ["Ge", 0.5, 0.75, 0.1602], ["Ge", 0.75, 0.5, 0.1602], ["Ge", 0.125, 0.125, 0.1202], ["Ge", 0.375, 0.375, 0.1202], ["Ge", 0.125, 0.625, 0.1202], ["Ge", 0.375, 0.875, 0.1202], ["Ge", 0.625, 0.125, 0.1202], ["Ge", 0.875, 0.375, 0.1202], ["Ge", 0.625, 0.625, 0.1202], ["Ge", 0.875, 0.875, 0.1202], ["Ge", 0.0045, 0.9999, 0.0777], ["Ge", 0.2454, 0.2499, 0.0801], ["Ge", 0.9942, 0.505, 0.0796], ["Ge", 0.2522, 0.7501, 0.0783], ["Ge", 0.5007, 0.0009, 0.0814], ["Ge", 0.7529, 0.2447, 0.0802], ["Ge", 0.5023, 0.501, 0.0798], ["Ge", 0.7492, 0.746, 0.0803], ["Ge", 0.1274, 0.3871, 0.0412], ["Ge", 0.3694, 0.1171, 0.0422], ["Ge", 0.1288, 0.8729, 0.0359], ["Ge", 0.3878, 0.6325, 0.0381], ["Ge", 0.6238, 0.3664, 0.0421], ["Ge", 0.8768, 0.1261, 0.0369], ["Ge", 0.6255, 0.8754, 0.0427], ["Ge", 0.8598, 0.6173, 0.0369], ["Ge", 0.9874, 0.2817, 0.0019], ["Ge", 0.2878, 0.9755, 0.9966], ["Ge", 0.9752, 0.7607, 0.0018], ["Ge", 0.2719, 0.4932, 0.0016], ["Ge", 0.4755, 0.2601, 0.0057], ["Ge", 0.7622, 0.9739, 0.0007], ["Ge", 0.505, 0.7706, 0.9972], ["Ge", 0.7478, 0.4653, 0.996], ["O", 0.3975, 0.0372, 0.6279], ["Mg", 0.996, 0.5211, 0.6112], ["O", 0.9532, 0.2074, 0.4961], ["O", 0.8706, 0.3913, 0.4145], ["Ba", 0.9341, 0.0852, 0.6906], ["Mg", 0.9991, 0.825, 0.9178], ["Mg", 0.2413, 0.6635, 0.9187], ["O", 0.0249, 0.9331, 0.8169], ["Ba", 0.9964, 0.5043, 0.9146], ["O", 0.3726, 0.2877, 0.5768], ["O", 0.1514, 0.4195, 0.616], ["O", 0.6805, 0.3729, 0.8286], ["O", 0.2183, 0.2135, 0.8663], ["O", 0.6962, 0.9959, 0.9561], ["Mg", 0.7302, 0.1239, 0.5493], ["O", 0.2904, 0.2951, 0.4391], ["O", 0.1989, 0.4599, 0.7862], ["Mg", 0.2688, 0.5748, 0.7451], ["O", 0.2612, 0.0463, 0.9537], ["O", 0.3289, 0.6004, 0.4775], ["O", 0.6235, 0.2023, 0.8961], ["O", 0.1184, 0.1445, 0.4204], ["Mg", 0.4537, 0.0131, 0.5729], ["Mg", 0.6361, 0.8205, 0.784], ["Mg", 0.721, 0.2222, 0.6192], ["Mg", 0.1562, 0.327, 0.7511], ["Mg", 0.5604, 0.7235, 0.7027], ["Mg", 0.8623, 0.0752, 0.4746], ["Mg", 0.1102, 0.0902, 0.939], ["O", 0.8654, 0.8409, 0.6633], ["O", 0.2068, 0.7725, 0.639], ["Mg", 0.5164, 0.7653, 0.8662], ["O", 0.4931, 0.7653, 0.8123], ["Mg", 0.8944, 0.8949, 0.7816], ["Mg", 0.9273, 0.4534, 0.7046], ["O", 0.7684, 0.8602, 0.8194], ["Mg", 0.584, 0.9808, 0.4903], ["Mg", 0.5155, 0.2388, 0.5452], ["O", 0.8452, 0.8326, 0.8952], ["O", 0.5805, 0.923, 0.8882], ["O", 0.4113, 0.3202, 0.6538], ["Mg", 0.6667, 0.9919, 0.841], ["O", 0.8465, 0.1537, 0.5882], ["Mg", 0.7943, 0.7749, 0.7108], ["Mg", 0.8908, 0.5773, 0.462], ["Mg", 0.3229, 0.4096, 0.6139], ["O", 0.0402, 0.5385, 0.434], ["O", 0.5215, 0.4773, 0.4501], ["O", 0.7024, 0.6459, 0.6843], ["O", 0.7464, 0.0062, 0.5088], ["O", 0.5167, 0.2084, 0.9611], ["O", 0.8054, 0.0974, 0.8545], ["O", 0.8737, 0.3753, 0.9811], ["Mg", 0.5404, 0.6176, 0.5834], ["O", 0.1255, 0.0036, 0.7241], ["Mg", 0.5174, 0.1552, 0.7753], ["Ba", 0.8506, 0.2667, 0.7809], ["O", 0.4378, 0.7841, 0.67], ["O", 0.3213, 0.3096, 0.7359], ["O", 0.8751, 0.8748, 0.9852], ["Mg", 0.3769, 0.3998, 0.7808], ["Ba", 0.7442, 0.7485, 0.5343], ["O", 0.4341, 0.547, 0.6203], ["Mg", 0.3436, 0.8693, 0.6262], ["O", 0.2654, 0.535, 0.6901], ["O", 0.1465, 0.4167, 0.5053], ["O", 0.5764, 0.5692, 0.5302], ["O", 0.4799, 0.4286, 0.8984], ["Mg", 0.7652, 0.4127, 0.5612], ["Mg", 0.9935, 0.5002, 0.5252], ["O", 0.1945, 0.4813, 0.8745], ["O", 0.6601, 0.7301, 0.5974], ["Ba", 0.038, 0.234, 0.5713], ["O", 0.5877, 0.7296, 0.9577], ["O", 0.6465, 0.8624, 0.7266], ["O", 0.0074, 0.6618, 0.4972], ["O", 0.0529, 0.2354, 0.9589], ["Mg", 0.3305, 0.6518, 0.6543], ["Mg", 0.364, 0.5301, 0.868], ["O", 0.1645, 0.7597, 0.4435], ["O", 0.9677, 0.9649, 0.4447], ["O", 0.4371, 0.5385, 0.7459], ["Mg", 0.5873, 0.3345, 0.9279], ["O", 0.4008, 0.6712, 0.8978], ["Mg", 0.7389, 0.2531, 0.8601], ["Ba", 0.3, 0.13, 0.6944], ["Mg", 0.9993, 0.7934, 0.4573], ["Mg", 0.9122, 0.9635, 0.8583], ["Mg", 0.609, 0.2348, 0.7048], ["O", 0.8283, 0.4759, 0.5], ["O", 0.9893, 0.5462, 0.6657], ["Mg", 0.8247, 0.6115, 0.7779], ["O", 0.5844, 0.4046, 0.6961], ["O", 0.4754, 0.0772, 0.5216], ["O", 0.3651, 0.8692, 0.5708], ["Ba", 0.3787, 0.8856, 0.759], ["O", 0.1205, 0.2217, 0.7931], ["O", 0.6393, 0.638, 0.4165], ["O", 0.3617, 0.878, 0.4196], ["Mg", 0.1608, 0.3579, 0.8336], ["Ba", 0.6118, 0.9568, 0.6557], ["Mg", 0.6776, 0.0333, 0.7459], ["O", 0.8433, 0.7329, 0.4406], ["O", 0.2317, 0.17, 0.5077], ["Mg", 0.4057, 0.4193, 0.7027], ["Mg", 0.2812, 0.3195, 0.5317], ["O", 0.9132, 0.6671, 0.5946], ["Mg", 0.4917, 0.6511, 0.488], ["O", 0.4274, 0.2543, 0.8097], ["Mg", 0.5113, 0.6075, 0.7908], ["O", 0.8404, 0.3675, 0.8888], ["O", 0.3738, 0.3743, 0.9916], ["Mg", 0.4455, 0.1985, 0.6183], ["O", 0.4389, 0.4941, 0.8229], ["Ba", 0.3191, 0.8765, 0.5042], ["Mg", 0.5867, 0.4227, 0.5008], ["Ba", 0.2191, 0.9487, 0.8652], ["Mg", 0.5189, 0.3581, 0.8434], ["Mg", 0.1579, 0.5949, 0.4734], ["Mg", 0.5536, 0.5893, 0.9207], ["O", 0.3927, 0.8696, 0.9804], ["O", 0.225, 0.5319, 0.9565], ["O", 0.658, 0.6519, 0.8805], ["O", 0.8703, 0.598, 0.8327], ["Mg", 0.3868, 0.1683, 0.4811], ["O", 0.9057, 0.7457, 0.7531], ["Mg", 0.2802, 0.1727, 0.8163], ["Ba", 0.0974, 0.671, 0.8176], ["O", 0.5835, 0.002, 0.7932], ["Ba", 0.0881, 0.7747, 0.7053], ["O", 0.8273, 0.4696, 0.746], ["O", 0.853, 0.0304, 0.7508], ["O", 0.934, 0.4234, 0.5698], ["Ba", 0.0245, 0.8356, 0.6071], ["O", 0.6682, 0.2107, 0.7552], ["Mg", 0.8188, 0.3094, 0.4874], ["O", 0.5363, 0.8149, 0.4932], ["Mg", 0.6936, 0.8374, 0.9229], ["O", 0.0506, 0.3342, 0.7074], ["O", 0.1294, 0.752, 0.8897], ["O", 0.7141, 0.156, 0.6691], ["O", 0.6591, 0.6471, 0.7656], ["O", 0.5017, 0.0912, 0.7199], ["Ba", 0.2893, 0.3118, 0.9218], ["O", 0.0188, 0.9983, 0.907], ["O", 0.7618, 0.2021, 0.4452], ["Mg", 0.1111, 0.0404, 0.7789], ["Mg", 0.5577, 0.4341, 0.643], ["Mg", 0.6726, 0.5179, 0.7251], ["O", 0.6731, 0.3864, 0.6065], ["O", 0.491, 0.0579, 0.4468], ["Mg", 0.5683, 0.0656, 0.9233], ["Mg", 0.3578, 0.4345, 0.4659], ["O", 0.6617, 0.4731, 0.9549], ["O", 0.587, 0.1365, 0.5876], ["O", 0.2706, 0.0141, 0.801], ["Mg", 0.7544, 0.4947, 0.8578], ["O", 0.6828, 0.2926, 0.5257], ["Mg", 0.1324, 0.4461, 0.6703], ["Mg", 0.7863, 0.6949, 0.635], ["O", 0.2153, 0.725, 0.7604], ["Mg", 0.1123, 0.249, 0.4787], ["Ba", 0.8486, 0.1607, 0.9247], ["O", 0.0192, 0.7061, 0.9584], ["Mg", 0.7892, 0.7333, 0.8548], ["O", 0.4349, 0.3292, 0.5027]]}, "definitions": "The barrier for holes is the channel's valence edge less the insulator's, and that for electrons is the insulator's conduction edge less the channel's. By our own rule, the glass's valence edge passes over one filled level for every 20 anions, which in oxides usually puts it 0.2 to 0.7 eV under the highest, and with nitrogen can put it further. Its conduction edge passes over up to as many empty levels that are spread over fewer than ten atoms.", "run_times": ["r²SCAN and HSE06 on the channel's crystal in our DFT code (8 atoms): 44 s on 16 vCPUs (Intel Xeon).", "melt, quench and vibrations of the glass with PET-MAD, 6 runs (120 atoms): 1,067 to 2,972 s each on 4 vCPUs (AMD EPYC, Intel Xeon).", "r²SCAN relaxation of the glass in our DFT code, 6 runs (120 atoms): 136 to 436 s each on 16 vCPUs (AMD EPYC, Intel Xeon).", "levels of the glass in our DFT code, once with HSE06 and twice with dielectric-dependent PBE0, 6 runs (120 atoms): 425 to 1,077 s each on 16 vCPUs (AMD EPYC, Intel Xeon).", "melt and quench of the insulator on the channel with PET-MAD, 10 runs (254 atoms): 1,263 to 3,020 s each on 16 vCPUs (AMD EPYC).", "r²SCAN relaxation of the stack in our DFT code, 10 runs (254 atoms): 284 to 1,009 s each on 16 vCPUs (AMD EPYC, Intel Xeon)."]}